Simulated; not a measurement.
{"subject": "Segregation of P in place of Al to the coincidence interface of Al-terminated θ-CuAl2(001) with two sheets of graphene", "series": ["Guests in place of Al at the coincidence interface of Al-terminated θ-CuAl2(001) with two sheets of graphene, in which the guest changes", "P in place of Al at the interfaces of CuAl2 (θ phase), in which the other material or the faces that meet changes"], "method": "Plane-wave PAW r²SCAN+rVV10, at a cutoff of 450 eV, with no spin–orbit coupling, zero-point energy or entropy. The periodic cell has 170 sites and one guest for every 1.08 nm² of the interface, 8.5 Å from its images. Its size is fixed, and its second interface, whose atoms are held, is 13.3 Å away across the CuAl2. The learned potential PET-MAD proposed forms at the interface from 92 starts. r²SCAN+rVV10 relaxed 16 of those forms, mostly the likeliest to be lowest. The perfect crystal, in a cell of 96 sites, was searched likewise. Throughout, the perfect crystal included, the guest replaces one Al atom. It may prefer another sort of site, which isn't compared here. A guest beside a vacancy wasn't tried, and a large one may lie lower there. Nor was it tried on the sites of the C or inside that, where it may lie lower. Relaxations ran to 0.015 eV/Å, looser than the program's default, on 5 k-points with a Gaussian smearing of 0.25 eV. Each energy is a single point on 27 k-points, at a smearing of 0.15 eV, with a search for lower electronic states, extrapolated to no smearing. In those the program solves a few k-points and interpolates to the rest, which isn't its default, and the search's trials take a coarser mesh. The other cells' meshes are about as dense. The other methods are such single points on r²SCAN+rVV10's lowest structures, scaled to their own volume of CuAl2: rev-vdW-DF2 (390 eV, lengths × 1.0121) and RPBE+D4 (390 eV, lengths × 0.9952). Neighbours are an element's atoms up to 1.25 times as far as its nearest. A Bader charge is left out where the program warned that the basins are ill-defined. A segregation energy is a form's energy less that of the guest's lowest form in the perfect crystal, so a negative one means that the interface binds it. Whether the guest would dissolve or precipitate isn't tested.", "known_errors": "In our tests on 6 cases at interfaces, twice the area moved the lowest segregation energy by 0.04 eV on average (8% of the mean size, and at most 0.11 eV), and the change in the work of separation by 0.07 eV on average (8% of the mean size, and at most 0.18 eV). Harder searches on other potentials found a form over 0.05 eV lower, in the bulk or at the interface, in none of 20 random cases, and on the faces in 4 of 20. None of those tests had a compound wire or SiO2. ", "lab_check": "Too few measurements could be compared to pass or fail our segregation energies at interfaces. Against the only one, a loosely measured enthalpy at Al's interface with Al₂O₃, r²SCAN bound the guest too weakly, by 57% of the measured size.", "clean_interface": {"method": "r²SCAN+rVV10", "surface_cells_of_wire_and_partner": [3, 20], "angle_between_their_shortest_lattice_vectors_deg": 15.0, "wire_strain_percent": 0, "partner_principal_strains_percent": [3.5, -0.4], "wire_thickness_A": 13.3, "partner_thickness_A": 6.5, "wire_atoms_in_a_full_layer": 18, "wire_atoms_added_at_the_interface": 0, "wires_outer_layers": [{"atoms": 12, "spacing_from_the_partners_first_layer_A": 3.49}, {"atoms": 6, "spacing_from_the_partners_first_layer_A": 4.45}], "pairs_across_the_interface": {"Al-C": {"shortest_A": 3.5}, "Cu-C": {"shortest_A": 4.48}}, "work_of_separation_J_m2": 0.35, "work_of_parting_one_layer_within_the_wire_J_m2": 2.4, "found_by": "learned potentials' searches over translations and the number of the wire's formula units, with the lowest forms relaxed in r²SCAN+rVV10. The orientation and termination were chosen, and the interface was kept sharp."}, "doubts": ["Some of these results are doubtful; see the notes after them."], "in_the_perfect_crystal": [{"form": "in place of Al", "r²SCAN+rVV10": {"site_without_the_guest": {"neighbours": "4 Cu at a mean 2.55 Å and 11 Al at a mean 3.04 Å", "Voronoi_volume_A3": 15.5}, "guest_off_that_site_A": 0.85, "guest_to_neighbours_A": {"Cu": [2.38, 2.38], "Al": [2.44, 2.48, 2.48, 2.65]}, "guest_Voronoi_volume_A3": 15.3, "largest_move_of_the_host_A": 0.16, "guest_Bader_charge_e": -1.73}}], "at_the_interface": [{"form": "in place of Al, 1.7 Å from the plane", "such_places_per_nm2": 1.86, "r²SCAN+rVV10": {"site_without_the_guest": {"neighbours": "2 Cu at a mean 2.46 Å and 8 Al at a mean 3.01 Å", "Voronoi_volume_A3": 20.4}, "guest_off_that_site_A": 0.49, "guest_to_neighbours_A": {"Cu": [2.36, 2.37], "Al": [2.43, 2.57, 2.57, 2.69]}, "guest_Voronoi_volume_A3": 19.2, "largest_move_of_the_host_A": 0.28, "guest_Bader_charge_e": -1.63, "segregation_energy_eV": -0.7}}, {"form": "in place of Al, 1.8 Å from the plane", "such_places_per_nm2": 0.93, "r²SCAN+rVV10": {"site_without_the_guest": {"neighbours": "2 Cu at a mean 2.46 Å and 8 Al at a mean 3.00 Å", "Voronoi_volume_A3": 20.3}, "guest_off_that_site_A": 0.46, "guest_to_neighbours_A": {"Cu": [2.36, 2.36], "Al": [2.43, 2.58, 2.58, 2.69]}, "guest_Voronoi_volume_A3": 19.1, "largest_move_of_the_host_A": 0.25, "segregation_energy_eV": -0.68}}, {"form": "in place of Al, 1.8 Å from the plane", "such_places_per_nm2": 0.93, "r²SCAN+rVV10": {"site_without_the_guest": {"neighbours": "2 Cu at a mean 2.46 Å and 8 Al at a mean 3.00 Å", "Voronoi_volume_A3": 20.2}, "guest_off_that_site_A": 0.46, "guest_to_neighbours_A": {"Cu": [2.36, 2.36], "Al": [2.43, 2.57, 2.58, 2.69]}, "guest_Voronoi_volume_A3": 19.1, "largest_move_of_the_host_A": 0.25, "segregation_energy_eV": -0.68}}, {"form": "in place of Al, 1.8 Å from the plane", "such_places_per_nm2": 1.86, "r²SCAN+rVV10": {"site_without_the_guest": {"neighbours": "2 Cu at a mean 2.46 Å and 8 Al at a mean 3.00 Å", "Voronoi_volume_A3": 20.2}, "guest_off_that_site_A": 0.44, "guest_to_neighbours_A": {"Cu": [2.36, 2.37], "Al": [2.43, 2.6, 2.61, 2.67]}, "guest_Voronoi_volume_A3": 18.8, "largest_move_of_the_host_A": 0.11, "segregation_energy_eV": -0.6}}, {"form": "in place of Al, 1.8 Å from the plane", "such_places_per_nm2": 1.86, "r²SCAN+rVV10": {"site_without_the_guest": {"neighbours": "2 Cu at a mean 2.47 Å and 7 Al at a mean 2.97 Å", "Voronoi_volume_A3": 20.3}, "guest_off_that_site_A": 0.41, "guest_to_neighbours_A": {"Cu": [2.37, 2.37], "Al": [2.43, 2.61, 2.61, 2.67]}, "guest_Voronoi_volume_A3": 18.9, "largest_move_of_the_host_A": 0.15, "segregation_energy_eV": -0.6}}, {"form": "in place of Al, 1.7 Å from the plane", "such_places_per_nm2": 1.86, "r²SCAN+rVV10": {"site_without_the_guest": {"neighbours": "2 Cu at a mean 2.46 Å and 8 Al at a mean 3.00 Å", "Voronoi_volume_A3": 20.3}, "guest_off_that_site_A": 0.47, "guest_to_neighbours_A": {"Cu": [2.36, 2.37], "Al": [2.43, 2.6, 2.61, 2.67]}, "guest_Voronoi_volume_A3": 18.8, "largest_move_of_the_host_A": 0.11, "segregation_energy_eV": -0.6}}, {"form": "in place of Al, 4.0 Å from the plane (the tightest site)", "such_places_per_nm2": 1.86, "r²SCAN+rVV10": {"site_without_the_guest": {"neighbours": "4 Cu at a mean 2.57 Å and 11 Al at a mean 3.00 Å", "Voronoi_volume_A3": 15.1}, "guest_to_neighbours_A": {"Cu": [2.5, 2.52, 2.53, 2.63], "Al": [2.51, 2.61, 2.82, 2.94, 3.02]}, "guest_Voronoi_volume_A3": 14.8, "largest_move_of_the_host_A": 0.21, "segregation_energy_eV": 0.26}}], "lowest_form": {"segregation_energy_eV": {"r²SCAN+rVV10": -0.7, "rev-vdW-DF2": -0.5, "RPBE+D4": -0.68}, "agreement": "The methods agree on the sign. In r²SCAN+rVV10, rev-vdW-DF2 and RPBE+D4 the interface binds the guest. They span 0.20 eV, or 29% of the largest."}, "cohesion": {"method": "The cell is parted between its two materials by 13 Å of vacuum, with a dipole correction, and relaxed. The change in the work of separation is the guest's energy on the faces less that in its lowest form at the interface (Rice and Wang's measure), so a positive one strengthens it and a negative one embrittles it. This is ideal brittle parting, with no plasticity, and it matters only as far as the guest gathers there. r²SCAN+rVV10 relaxed 3 of the potential's forms on the faces. The two materials stay joined at the cell's second interface.", "lab_check": "This sort missed its lab check, of the sign of a guest's effect on adhesion. With the guest in the lowest form that counted on either face, r²SCAN (in some cases r²SCAN+rVV10) had the right sign in 12 of 13 cases where it lowers a measured adhesion, and in 6 of 11 where it raises one (3 of 11 before we found values on oxides' faces unsound, and stopped counting them). With the guest kept on the wire's face those were 9 of 13 and 9 of 11. Most of the measurements are loose, and a bare face can be far more reactive than a real one.", "doubts": ["Some of these results are doubtful; see the notes after them."], "with_the_guest_on_the_face_of_the_wire": {"form": "in place of Al, 0.4 Å beneath the outermost plane of the face of CuAl2, though open to the vacuum", "r²SCAN+rVV10": {"site_without_the_guest": {"neighbours": "2 Cu at a mean 2.46 Å and 8 Al at a mean 3.00 Å"}, "guest_off_that_site_A": 0.47, "guest_to_neighbours_A": {"Cu": [2.36, 2.36], "Al": [2.44, 2.58, 2.58, 2.67]}, "largest_move_of_the_host_A": 0.25, "guest_Bader_charge_e": -1.63, "change_in_work_function_eV": -0.04, "segregation_energy_eV": -0.66}, "change_in_work_of_separation_eV_per_guest": {"RPBE+D4": 0.0}, "at_this_coverage": {"r²SCAN+rVV10": {"J_m2": 0.0, "percent_of_the_clean_work": 1.3}}}, "with_the_guest_on_the_face_of_the_other_material": "No form there counted, so there's no value, though that parting may be the easier one.", "notes_on_the_results": {"doubts": ["In RPBE+D4, on the faces, the program questioned a state or an energy (dispersion_reference_change)."]}}, "structure": {"about": "The lowest form at the interface, relaxed in r²SCAN+rVV10, in Å, from the guest outwards. The interface is normal to z.", "cell": [[5.99, 5.99, 0.0], [-11.981, 5.99, 0.0], [-0.42, -0.42, 19.72]], "atoms": "P 0.00 0.00 0.00; Cu 0.69 -2.20 -0.52; Cu -2.21 0.69 -0.50; Al 1.70 1.70 0.35; Al -0.30 1.72 -1.88; Al 1.71 -0.28 -1.90; Al -1.37 -1.37 -1.87; Al 2.98 -1.53 0.30; Al -1.55 2.98 0.32; Al -3.23 -1.43 0.38; Al -1.39 -3.27 0.38; Cu 0.66 3.70 -0.56; Cu 3.69 0.66 -0.59; Cu -2.29 0.70 -3.02; Cu 0.70 -2.28 -3.03; C -0.19 -0.72 3.83; C -0.59 0.67 3.83; C 1.21 -1.13 3.83; C 0.41 1.67 3.82; Al -0.27 -0.26 -4.23; Al 2.74 2.75 -1.94; C -1.19 -1.73 3.84; C 1.81 1.27 3.82; C 2.21 -0.13 3.83; C -1.98 1.07 3.84; Al 1.62 -4.31 0.33; Al -4.32 1.64 0.34; Al 2.77 -3.22 -1.94; Al -3.22 2.77 -1.93; Al -4.31 -0.26 -1.86; Al -0.26 -4.30 -1.88; C -2.58 -1.32 3.84; Cu 0.69 3.71 -3.04; Cu 3.71 0.70 -3.06; Al 1.65 1.65 -4.27; C -2.99 0.07 3.85; C 1.61 -2.52 3.85; C 0.01 3.07 3.84; C -0.78 -3.12 3.84; C -2.39 2.47 3.84; Al 4.67 -1.36 -1.94; Al -1.37 4.68 -1.92; Al -1.35 2.73 -4.28; C 0.61 -3.52 3.85; Al 2.74 -1.33 -4.30; C 2.81 2.27 3.83; C 3.60 -0.53 3.85; C -1.38 3.47 3.84; Al -1.33 -3.25 -4.26; Al -3.27 -1.33 -4.25; C 3.00 -2.92 3.86; C -3.59 -2.33 3.84; Al 5.82 -0.22 0.31; C -4.38 0.47 3.85; Al 4.82 -3.36 0.41; C 4.01 -1.92 3.86; Al -3.36 4.82 0.41; Cu 0.69 -2.27 -5.45; Cu -2.30 0.69 -5.44; C 4.20 1.87 3.84; C 4.61 0.47 3.85; C -3.78 2.87 3.84; Al -6.22 -0.16 0.33; Al 1.66 -4.30 -4.29; Al -4.32 1.67 -4.28; C 1.01 -4.92 3.86; C -4.78 1.87 3.85; Cu 3.69 -5.24 -0.67; C -1.79 4.86 3.85; Cu -5.25 3.70 -0.67; C -4.98 -1.92 3.84; Cu 0.69 3.68 -5.44; Cu 3.69 0.72 -5.46; C -5.38 -0.53 3.85; Al -6.20 1.65 -1.96; C 3.41 -4.32 3.86; Al -0.26 1.64 -6.64; Al 1.65 -0.23 -6.65; Al -1.35 -1.34 -6.64; C 2.40 -5.32 3.86; C 5.40 -2.33 3.86; C -4.19 4.26 3.84; C 6.00 0.07 3.86; Al 4.67 -3.25 -4.31; Cu 3.70 -5.27 -3.10; Al -3.26 4.68 -4.31; Al 5.74 -0.24 -4.30; C 0.83 0.25 7.17; C -0.57 0.65 7.17; C -3.18 5.27 3.84; C -1.56 -0.36 7.20; C 1.24 -1.14 7.19; C -1.17 -1.75 7.19; C 1.82 1.25 7.18; C -0.98 2.03 7.19; C 0.23 -2.15 7.25; Al -6.25 -0.25 -4.29; C 6.40 -1.32 3.85; C -6.18 2.27 3.85; Al 2.74 2.76 -6.65; Cu 6.70 -2.28 -3.10; C -6.78 -0.13 3.84; C 1.43 2.64 7.19; C 2.62 -1.56 7.17; C -2.97 0.05 7.24; C 0.03 3.04 7.24; Al 2.75 -3.22 -6.65; Al 7.63 -0.21 -1.96; Al -3.24 2.74 -6.65; C -2.36 2.45 7.17; Al -4.36 -0.26 -6.63; C 3.22 0.85 7.23; C -2.17 -2.75 7.16; C -3.37 1.45 7.19; C 0.63 -3.55 7.23; C 3.63 -0.56 7.21; Cu 0.71 -2.27 -7.86; Cu -2.32 0.68 -7.85; Al -1.36 4.65 -6.65; Al 4.65 -1.32 -6.67; C -7.18 1.27 3.85; C -3.97 -0.96 7.19; C 3.03 -2.95 7.17; C -3.56 -2.35 7.17; C 2.03 -3.94 7.19; Cu 3.70 -5.27 -5.48; C -0.37 4.44 7.20; C 4.23 1.85 7.18; C -2.77 3.84 7.16; Cu 0.67 3.68 -7.85; Cu 3.70 0.73 -7.86; C -4.76 1.84 7.18; C 5.02 -0.95 7.18; C -1.76 4.83 7.19; Al 5.74 1.68 -6.64; Cu 6.70 -2.28 -5.48; C -5.36 -0.55 7.17; Al -0.29 -0.25 -8.99; C 4.42 -3.35 7.17; C 5.62 1.44 7.18; C -5.76 0.84 7.17; Al -6.23 1.66 -6.66; Al 1.64 1.64 -8.98; C 2.42 -5.34 7.23; C 5.42 -2.34 7.21; C -4.16 4.25 7.18; C 6.02 0.05 7.17; C -5.16 3.24 7.23; Al -1.39 2.71 -8.98; Al 2.76 -1.31 -8.99; Al -1.33 -3.21 -8.99; Al -3.30 -1.38 -8.98; Cu 0.31 -2.66 9.48; Cu -2.80 0.21 9.49; Cu 0.19 3.21 9.49; Cu 3.31 0.34 9.48; Al 1.68 -4.30 -8.99; Al -4.37 1.65 -8.98; Al 7.64 -0.22 -6.66; Cu 3.70 -5.27 -7.87; C -7.15 1.25 7.19; C 7.41 -0.36 7.18; Cu 6.70 -2.27 -7.87; Al 4.66 -3.21 -8.99; Al -3.23 4.68 -8.99; Al 5.76 -0.21 -8.99; C -8.16 0.24 7.25; Al -6.25 -0.27 -8.99; Cu 3.31 -5.66 9.48; Cu 6.32 -2.67 9.48"}, "notes_on_the_results": {"doubts": ["In RPBE+D4, at the interface, the program questioned a state or an energy (dispersion_reference_change)."]}, "run_times": ["r²SCAN+rVV10 stresses of the perfect crystal, for its lattice, in the DFT code (6 atoms): 122 s on 16 vCPUs (AMD EPYC).", "relaxations with the learned potential PET-MAD, which propose the guest's sites, 3 runs (96 to 170 atoms): 85 to 569 s each on 16 vCPUs (AMD EPYC, Intel Xeon).", "r²SCAN+rVV10 relaxation, 32 runs (96 to 170 atoms): 57 to 2,509 s each on 8 vCPUs (AMD EPYC, AMD EPYC 9755, Intel Xeon).", "r²SCAN+rVV10 single point, with a search for lower electronic states, in the DFT code, 2 runs (96 atoms): 404 to 453 s each on 8 vCPUs (AMD EPYC, Intel Xeon).", "rev-vdW-DF2 stresses of the perfect crystal, for its lattice, in the DFT code (6 atoms): 88 s on 16 vCPUs (AMD EPYC).", "rev-vdW-DF2 single point, with a search for lower electronic states, in the DFT code, 2 runs (96 atoms): 165 to 263 s each on 8 vCPUs (AMD EPYC, Intel Xeon).", "RPBE+D4 stresses of the perfect crystal, for its lattice, in the DFT code (6 atoms): 64 s on 16 vCPUs (AMD EPYC).", "RPBE+D4 single point, with a search for lower electronic states, in the DFT code, 2 runs (96 atoms): 188 to 210 s each on 8 vCPUs (AMD EPYC).", "r²SCAN+rVV10 single point, with a search for lower electronic states, in the DFT code, 2 runs (170 atoms): 30 to 40 s each on one H200.", "r²SCAN+rVV10 single point, with a search for lower electronic states, in the DFT code, 9 runs (170 atoms): 34 to 60 s each on one H100.", "rev-vdW-DF2 single point, with a search for lower electronic states, in the DFT code, 3 runs (170 atoms): 21 to 26 s each on one H100.", "rev-vdW-DF2 single point, with a search for lower electronic states, in the DFT code, 2 runs (170 atoms): 19 to 22 s each on one H200.", "RPBE+D4 single point, with a search for lower electronic states, in the DFT code, 3 runs (170 atoms): 21 to 23 s each on one H100.", "RPBE+D4 single point, with a search for lower electronic states, in the DFT code, 2 runs (170 atoms): 18 to 20 s each on one H200."]}